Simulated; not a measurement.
{"formula": "CdGa2S4", "space_group": "I-4", "property": "relaxed structure and ground state", "method": {"name": "PBEsol", "program": "dft", "in_general": "The crystal is relaxed with density functional theory in a plane-wave PAW code, using PBEsol, a GGA functional, with spin. DFT starts from a learned potential's guess (PET-MAD or PET-OMat) where that lies near the starting structure, and from the starting structure too where the guess goes far. A few collinear magnetic orders are tried wherever a moment survives, and the relaxation keeps the starting symmetry unless such an order lowers it. All this is at 0 K, for perfectly ordered crystals, without zero-point energy, spin–orbit coupling, a Hubbard U or long-range dispersion forces."}, "structure": {"cell": {"a": 5.52, "c": 10.191}, "sites": [["Cd", "2a", 0, 0, 0], ["Ga", "2b", 0, 0, 0.5], ["Ga", "2c", 0, 0.5, 0.25], ["S", "8g", 0.2292, 0.2341, 0.6373]], "relaxed_in": "PBEsol", "starting_structure": "a measured one from the Crystallography Open Database", "before_relaxation": {"space_group": "I-4", "cell": {"a": 5.576, "c": 10.074}, "sites": [["Cd", "2a", 0, 0, 0], ["Ga", "2b", 0, 0, 0.5], ["Ga", "2c", 0, 0.5, 0.25], ["S", "8g", 0.23, 0.24, 0.64]]}}, "values": {"volume_Å3_per_atom": 22.18, "density_g_per_cm3": 4.06, "formation_energy_eV_per_atom": -0.701, "band_gap_eV": 2.16, "least_direct_gap_eV": 2.16, "magnetic_order": "none"}, "measured": ["Measured at an unlisted temperature: a = 5.576 Å and c = 10.074 Å (Hahn et al., Zeitschrift für anorganische und allgemeine Chemie 279, 241, 1955; COD 1537372). The relaxed volume is 0.9% smaller. In the measured cell, the relaxed fractional coordinates put every atom within 0.05 Å of its measured place."], "notes_on_the_results": {"notes": ["Relaxed CdGa₂S₄: space group I-4, 7 atoms in the primitive cell, 22.18 Å³ per atom, 4.06 g/cm³", "Neighbours: Cd has 4 S at 2.52 Å [CdS₄ tetrahedron]. Ga1 has 4 S at 2.29 Å [GaS₄ tetrahedron, angles 105 to 112°]. Ga2 has 4 S at 2.29 Å [GaS₄ tetrahedron, angles 105 to 120°]. S has 2 Ga at 2.29 Å (110° apart) and 1 Cd at 2.52 Å. The shortest Cd–Ga distance is 3.76 Å and Ga–Ga 3.76 Å.", "Formation energy: −0.701 eV per atom, from hcp Cd (space group P6_3/mmc), α-Ga (space group Cmce) and orthorhombic S₈ (space group Fddd).", "Magnetism: no moments survive from a start with parallel spins.", "Band gap (PBEsol): 2.16 eV, direct, at Γ."]}, "run_times": {"this_calculation": ["PBEsol single point, 2 runs (7 atoms): 6 s (4×4×4 k-mesh, spin-polarised) and 11 s (245 k-points) on 4 vCPUs (AMD EPYC).", "PBEsol relaxation (7 atoms, 4×4×4 k-mesh, 6 steps): 8 s on 4 vCPUs (AMD EPYC).", "PBEsol single point with band energies, 2 runs (7 atoms, 4×4×4 k-mesh): 5 s (bands at 18 k-points) and 9 s (bands at 80 k-points) on 4 vCPUs (AMD EPYC).", "Together these used 2.6 vCPU-minutes."]}}